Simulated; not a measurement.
{"formula": "ZrTa2Ru", "space_group": "Immm", "property": "Bader charges", "method": {"name": "r²SCAN, with Bader's analysis of the density", "program": "our DFT code", "known_error": "In our tests on over 100 crystals, our DFT code's and VASP's mean charges of an element differed by 0.01 e in the median, and by about 0.3 e at most, in perchlorates, where our DFT code's match a calculation with all the electrons."}, "notes": ["A Bader charge is not an oxidation state: in a salt it's usually smaller, and in an alloy it also counts how the atoms share the space.", "Our own script averages the atoms' charges, and gives any maximum of the density on a bond between two like atoms of a non-metal or metalloid to those atoms.", "Electrons between the atoms, as in an electride, count as an atom's unless the density has a maximum there.", "The values leave out spin–orbit coupling."], "structure": {"cell": {"a": 3.244, "b": 4.536, "c": 9.638}, "sites": [["Zr", "2a", 0, 0, 0], ["Ta", "4j", 0.5, 0, 0.2622], ["Ru", "2c", 0.5, 0.5, 0]], "relaxed_in": "r²SCAN", "starting_structure": "a calculated one from the Alexandria database"}, "values": {"mean_charges_e": {"Zr": 1.35, "Ta": 0.12, "Ru": -1.59}, "mean_basin_volumes_Å3": {"Zr": 13.7, "Ta": 17.9, "Ru": 21.4}}, "ground_state": {"method": "r²SCAN", "program": "our DFT code", "energy_above_hull_meV_per_atom": 68, "magnetic_order": "none"}, "run_times": {"this_property": ["Our DFT code, r²SCAN single point with Bader charges (4 atoms, 3,000 k-points): 34 s on 4 vCPUs (AMD EPYC)."]}}